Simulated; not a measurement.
{"formula": "SiO2", "space_group": "P3_221", "property": "point defect", "of": {"defect": "interstitial Ag"}, "method": {"name": "r²SCAN supercell at one k-point, searched from several starting structures in PBEsol, relaxed in VASP, given its energies by single points in our DFT code, corrected for its size, and set against HSE06's band edges, with VASP's changes of energy in a larger supercell of 162 atoms", "program": "VASP 6.6.1 for the supercells' structures, with our DFT code for their energies, our DFT code for the band edges and the permittivity, and pydefect 0.10.1 for the correction", "known_error": "Twenty-nine levels of Ti to Cu, nearly all in tetrahedral semiconductors, were 0.2 eV from measured ones on average, but both in gaps of over 3.5 eV were 0.8 too high; formation energies were 0.5 eV off for Schottky and Frenkel pairs, nearly all in halides, and a like calculation of neutral oxygen vacancies was 0.8 eV off; those tests had no larger supercell and no 4d or 5d guest. All those tests but the oxygen vacancies' had VASP's energies for the supercells, and not our DFT code's. The cells weren't relaxed again in our DFT code, which would usually change the energies only slightly. A capture's relaxation and emission peak are more sensitive to that."}, "notes": ["Charges from +3 to −1 were calculated, in a supercell of 72 atoms whose images lie 9.8 Å apart. There, at one mean-value k-point, away from Γ, VASP relaxed 20 defect structures with PBEsol, and then, with r²SCAN, the best at each charge that the defect held. A relaxation stops, often at its first step in the second functional, once it is predicted to gain under 4 meV more in the first or 8 meV in the second, and that gain is counted. One that runs out of steps may have up to 50 meV left. The size correction (after Kumagai and Oba) uses a static permittivity of 4.4 to 4.6 by axis.", "The remaining notes are on the crystal's structure and ground state.", "The gap in r²SCAN is typically 20 to 30% too narrow, by our tests."], "values": {"host_band_gap_eV": 7.78, "stable_charges": [2, 1, -1], "further_charges_may_be_stable": true, "transition_levels": [{"charges": "+2/+1", "above_valence_band_eV": 0.5, "below_conduction_band_eV": 7.28}, {"charges": "+1/-1", "above_valence_band_eV": 6.02, "below_conduction_band_eV": 1.76}], "formation_energy_with_fermi_level_at_valence_band_top_eV": {"+2": -1.75, "+1": -1.25, "0": 4.81, "-1": 10.78}, "formation_energy_with_fermi_level_in_mid_gap_eV": 2.64, "growth_for_these_energies": {"favours_the_defect": "most", "chemical_potentials_from_elements_at_0_K_eV": {"Ag": 0.0}, "in_equilibrium_with": ["elemental Ag"]}, "unpaired_electrons": {"+2": 1, "+1": 0, "-1": 0}}, "structure": {"cell": {"a": 4.923, "c": 5.418}, "sites": [["Si", "3a", 0.4693, 0, "2/3"], ["O", "6c", 0.1448, 0.7315, 0.5483]], "relaxed_in": "r²SCAN", "starting_structure": "a measured one from the Crystallography Open Database"}, "ground_state": {"method": "r²SCAN", "program": "our DFT code", "energy_above_hull_meV_per_atom": 0, "magnetic_order": "none"}, "notes_on_the_results": {"notes": ["Aligned by the mean electrostatic potential, HSE06's valence-band top lies 0.88 eV below r²SCAN's, and its conduction-band bottom 0.30 eV above r²SCAN's, whose gap is 6.60 eV with the supercell's settings. Unless it is said below, a deep level stays put while those edges move, so its depth changes by that edge's shift.", "The formation energies and levels are from single points in our DFT code with r²SCAN, at the same k-point, on the structures that VASP relaxed: the perfect cell's and the defect's at charges of +3, +2, +1, 0 and −1. The elements' energies are our DFT code's too, as the chemical potentials are. The structures, the spins, the orbitals that decide which states count, the changes in the larger supercell and the relaxation that follows a capture are VASP's. So are r²SCAN's own gap and band edges above, and the energy by which the perfect crystal traps a carrier, which therefore compares only roughly with the energies here.", "With r²SCAN, VASP also relaxed the states that are stable or nearly so in a larger supercell, of 162 atoms whose images lie 13.8 Å apart, and corrected them likewise. That changed their energies by +0.07 eV at +2, +0.11 eV at +1, +0.16 eV at 0 and +0.43 eV at −1. The results include those changes, while the structures, the relaxation that follows a capture and any other state's energy are the first cell's. Counting from the valence-band top, the first cell alone gave (+2/+1) at 0.46 eV; (+1/−1) at 5.85 eV. A still larger cell might move (+1/−1) and the formation energy by up to as much again, either way.", "The level (+1/−1) takes more than one electron at once, but there the charge 0 lies 0.04 eV higher, so near that a negative U isn't shown.", "At a charge of +1, it has 6 O at 2.23 to 2.70 Å. At a charge of +2, with one unpaired electron and 47% of the atoms' spin on one Ag, it has 6 O at 2.09 to 2.52 Å. At a charge of −1, it has 1 Si at 2.38 Å and 6 O at 2.42 to 2.88 Å, and 2 O atoms have moved 0.9 Å away from it.", "No figures are given for its capture of a hole at a charge of −1, since the larger supercell changed the energies of the two charges very unequally, but the atoms' relaxation between them was calculated only in the smaller one.", "Where Ag has a partly filled d or f shell, its levels are less sure, since r²SCAN misplaces such a shell. At a charge of −1, besides the usual starting structures, one of the structures began with this Ag in the void that it takes at a charge of +1. No such starting structure gave a lower state that holds its charge.", "With the Fermi level near enough to the valence-band top its energy is below zero, so it would form until it had pushed the Fermi level back.", "The size correction reaches 2.2 eV in the first supercell, so the energy at a charge of +2 is less sure. The level (+2/+1) lies inside r²SCAN's own valence band, and would leave the gap if it moved with that edge to HSE06's. By this method, the last hole at a charge of +2 is bound hardly more deeply, if at all, than one that traps itself in the perfect crystal, which gains 0.68 eV with its self-interaction avoided. So it may belong or pass to the host, and that charge may not be stable. Each charge's spin was chosen at a k-point that splits degenerate levels, and in PBEsol unless another came close there, so a higher one may be the true one. Only its likeliest places were calculated, so a lower one may have been missed. Only the nearest neighbours are listed, so longer bonds may be left out. HSE06 often makes so wide a gap too narrow, by a few tenths of an eV or, in the widest, by over 2 eV, so levels may lie further from one edge or both than is given, and one just inside the true gap may be missed. The edges' error also passes into the formation energies of charged states, and of those with a shallow or localised carrier.", "At one or more charges, the potentials at the distant atoms, on which the correction for the supercell's size is aligned, disagree among themselves. So that correction is unusually uncertain there, and the values that it's likeliest to spoil aren't given."]}, "run_times": {"this_property": ["Our DFT code, r²SCAN single point, 7 runs: from 3 s (9 atoms, 5×5×5 k-mesh) to 39 s (73 atoms, 1 k-point, spin-polarised) on 4 vCPUs, summing to 2.5 min.", "Our DFT code, HSE06 single point with band energies (9 atoms, 4×4×4 k-mesh, bands at 3 k-points): 11 s on 16 vCPUs (AMD EPYC).", "Our DFT code, r²SCAN single point with band energies (9 atoms, 180 k-points, bands at 4 k-points): 4 s on 4 vCPUs (AMD EPYC).", "Our DFT code, r²SCAN DFPT Γ-point phonons, permittivity and Born charges with their ground state (9 atoms, 5×5×5 k-mesh, further k-points of its own for the field's response): 11 s on 16 vCPUs (AMD EPYC).", "pydefect, finite-size charge corrections, 26 runs: 2 to 3 s each on 4 vCPUs, summing to 64 s.", "Its runs, timed or not, include those on the perfect crystal, and any on an element, but not those behind its hull of competing phases."]}}